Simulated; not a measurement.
{"formula": "Sr6PdAu", "space_group": "R-3", "property": "plasma frequency and Fermi velocity", "method": {"name": "r²SCAN", "program": "The DFT code and BoltzTraP2 26.3.1", "known_error": "In our tests on 28 metals, its plasma frequencies missed the measured ones by 13% in the median and were mostly too high, most of all in the magnets Fe and FeSn, at 1.7 and 2.6 times the measured."}, "notes": ["BoltzTraP2 interpolated the bands from 825 irreducible k-points. The sums over the Fermi surface are at 300 K, without spin–orbit coupling. The plasma frequency is Drude's, unscreened. All electrons are taken to have one mean free path λ, which isn't calculated. Correlations that make electrons heavier are left out.", "These are the figures of the magnetic order that is given, and can change much with that order."], "caution": "The crystal's structure or ground state is in some doubt; see the notes after the results.", "values": {"plasma_frequency_eV": 2.19, "rms_fermi_velocity_1e5_m_per_s": 3.51, "resistivity_times_mean_free_path_1e-16_ohm_m2": 39.6, "lowest_plasma_frequency_eV": 2.15, "highest_plasma_frequency_eV": 2.21, "resistivity_times_mean_free_path_along_best_axis_1e-16_ohm_m2": 39.3, "resistivity_times_mean_free_path_along_worst_axis_1e-16_ohm_m2": 40.3, "spin_polarisation_of_current_percent": 4}, "structure": {"cell": {"a": 7.555, "c": 21.745}, "sites": [["Sr", "18f", 0.0055, 0.3286, 0.0821], ["Pd", "3a", 0, 0, 0], ["Au", "3b", 0, 0, 0.5]], "relaxed_in": "r²SCAN", "starting_structure": "a calculated one from the Alexandria database"}, "ground_state": {"method": "r²SCAN", "program": "dft", "energy_above_hull_meV_per_atom": 4, "magnetic_order": "ferromagnetic", "kind_of_order_is_decided_in_this_method": false}, "notes_on_the_results": {"notes": ["The plasma frequency is 2.21 eV in the ab plane and 2.15 along c, with a root mean square of 2.19.", "The resistivity times λ is 39.3 × 10⁻¹⁶ Ω m² in the ab plane and 40.3 along c, with a harmonic mean of 39.6.", "The mean plasma frequency is 1.58 eV for the majority spin and 1.51 eV for the minority spin, which add in squares. In these sums the two spins have 0.36 and 0.31 states per eV and atom, with root-mean-square velocities of 3.46 and 3.57 × 10⁵ m/s. With one relaxation time, the current's spin polarisation is 4%, in favour of the majority spin.", "The remaining notes are on the crystal's structure and ground state.", "The magnetic order is undecided, since no order with opposed spins was tried. DFT often gives a metal weak moments that the real one lacks, so this one's may not be real."]}, "run_times": {"this_property": ["r²SCAN single point with band energies, 7 runs (8 atoms, 320 k-points, spin-polarised): from 48 s (bands at 114 k-points) to 84 s (bands at 825 k-points) on 16 vCPUs (AMD EPYC), summing to 7.8 min.", "BoltzTraP2, band interpolation and Boltzmann transport, 4 runs (8 atoms, 10 bands): from 3 s (40 irreducible k-points) to 4 s (825 irreducible k-points) on 4 vCPUs (AMD EPYC), summing to 13 s.", "Together these used 2.1 vCPU-hours."]}}